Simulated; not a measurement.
{"formula": "CeVO3", "space_group": "P2_1/c", "property": "electric field gradients and quadrupole couplings", "method": {"name": "r²SCAN+U (U = 1 eV on Ce and 1 eV on V)", "program": "dft", "known_error": "In our tests on 74 crystals, none a known magnet or with a U, 83 quadrupole couplings lay typically 10% from the measured ones, but small ones can be far off, and in four salts with nearly degenerate d orbitals Fe's Mössbauer splittings were mostly 1.6 to 3 times too large."}, "notes": ["The gradients are for atoms at rest. Vzz is the tensor's principal value of largest size. A coupling is the size of eQVzz/h, for the isotope's tabulated quadrupole moment Q (Stone, IAEA, INDC(NDS)-0833, 2021). A site's number counts its element's sites in the structure's order.", "Spin–orbit coupling is left out, which can move the gradients at and beside Ce. In our tests it moved some heavy elements' by next to nothing, and Bi's in Bi₂Se₃ by over half.", "The remaining notes are on the crystal's structure and ground state.", "In our tests on oxides, the gap in r²SCAN with a U missed measured ones by 0.5 eV on average, and was about as often too wide as too narrow.", "r²SCAN+U can choose the wrong magnetic order, or give one to a crystal that really has none.", "With a U, an order of the d orbitals can distort a crystal far more than it really does."], "caution": "Some of these results are doubtful; see the notes after them.", "values": {"sites": {"Ce": {"Vzz_1e21_V_per_m2": null}, "V1": {"Vzz_1e21_V_per_m2": -6.8, "asymmetry": 0.09, "Vzz_axis": "towards a neighbouring O", "isotope": "51V", "quadrupole_coupling_size_MHz": 8.55, "highest_NQR_line_MHz": 1.83}, "V2": {"Vzz_1e21_V_per_m2": -7.07, "asymmetry": 0.02, "Vzz_axis": "towards a neighbouring O", "isotope": "51V", "quadrupole_coupling_size_MHz": 8.89, "highest_NQR_line_MHz": 1.91}, "O1": {"Vzz_1e21_V_per_m2": -2.84, "asymmetry": 0.85, "isotope": "17O", "quadrupole_coupling_size_MHz": 1.76, "highest_NQR_line_MHz": 0.477}, "O2": {"Vzz_1e21_V_per_m2": 2.03, "asymmetry": 0.5, "isotope": "17O", "quadrupole_coupling_size_MHz": 1.26, "highest_NQR_line_MHz": 0.361}, "O3": {"Vzz_1e21_V_per_m2": 2.73, "asymmetry": 0.59, "isotope": "17O", "quadrupole_coupling_size_MHz": 1.69, "highest_NQR_line_MHz": 0.478}}}, "structure": {"cell": {"a": 7.709, "b": 5.515, "c": 5.655, "beta": 90.19}, "sites": [["Ce", "4e", 0.2501, 0.0102, 0.459], ["V", "2a", 0, 0, 0], ["V", "2b", 0.5, 0, 0], ["O", "4e", 0.0419, 0.2108, 0.7023], ["O", "4e", 0.25, 0.5784, 0.5181], ["O", "4e", 0.4574, 0.2016, 0.7134]], "relaxed_in": "r²SCAN+U (U = 1 eV on Ce and 1 eV on V)", "starting_structure": "a measured one from the Crystallography Open Database"}, "ground_state": {"method": "r²SCAN+U", "program": "dft", "energy_above_hull_meV_per_atom": 0, "magnetic_order": "ferrimagnetic", "kind_of_order_is_decided_in_this_method": false}, "notes_on_the_results": {"notes": ["In 10²¹ V/m², Vzz comes out as +8.87 (asymmetry 0.98) at Ce. That isn't given as a value, since the f shell may be partly filled, and this calculation can't be relied on for which of its orbitals are filled.", "By Löwdin's projections, V1's d orbitals hold 3.31 electrons, and dxy + dx²−y² − (dxz + dyz)/2 − dz² is −0.66, with z along the axis of Vzz; V2's d orbitals hold 3.31 electrons, and dxy + dx²−y² − (dxz + dyz)/2 − dz² is −0.65, with z along the axis of Vzz. These counts move charge from anions to cations, so they compare only between sites with like neighbours, and to about 0.03 electron. A positive imbalance makes Vzz more positive, but uneven p orbitals, which aren't counted, often outweigh it.", "The gradients are those of the magnetic state, whose order, uneven filling of the orbitals or slight distortion can give a site a gradient or an asymmetry that the structure's symmetry forbids. Where it makes a site's atoms differ, the largest is given. Vzz runs from −8.80 to +8.87 at Ce. An NQR line leaves out the hyperfine field of that order, which would split it.", "Where the asymmetry is near 1, Vzz's sign and axis say little.", "The remaining notes are on the crystal's structure and ground state.", "The crystal's structure is within 0.1 Å of space group Pnma.", "The crystal's relaxation began in space group Pnma with 20 atoms in the primitive cell, and didn't keep that symmetry.", "One compound that might be among its lowest competing phases, Ce₁₆O₂₇ (from the Materials Project, space group P1, with 86 atoms in its primitive cell), went uncalculated, so the energy above the hull may be too low.", "Learned potentials relaxed some other structures of this formula and put them higher, and DFT didn't calculate them, so one may still be lower.", "The magnetic order is undecided, since the lowest states are too close to rank with confidence.", "The gap depends on the order: in r²SCAN+U and on the same k-points, another state, with opposed spins and no net moment, has a gap that is 0.10 eV wider.", "The electrons with a U may settle in several states, and this is the lowest that a search found in this cell."]}, "run_times": {"this_property": ["r²SCAN+U single point with electric field gradients (20 atoms, 160 k-points, spin-polarised): 1.9 min on 16 vCPUs (AMD EPYC).", "r²SCAN+U single point (20 atoms, 160 k-points, spin-polarised): 2.5 min on 16 vCPUs (AMD EPYC).", "Together these used 71 vCPU-minutes."]}}